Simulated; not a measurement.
{"formula": "Al2(SO4)(OH)3Cl·6H2O", "space_group": "C2/c", "property": "surface energy and band edges", "of": {"face": "(1 1 -1)", "termination": "O (out of OH2), with H at 0.73 Å, 2 H (out of OH2) at 0.82 Å and H at 1.24 Å beneath it as cut"}, "method": {"name": "r²SCAN+rVV10 on a slab, with HSE06 for the band edges that are marked so", "program": "dft", "known_error": "In our tests on ten faces, ionisation energies were on average 0.4 eV off in HSE06 and 0.8 in r²SCAN, and up to 1.1 and 1.7 too low (MgO), and seven faces' affinities 0.3 and 0.4 eV off on average, and up to 0.9 and 1.2; the surface energy is untested."}, "notes": ["The band edges are the crystal's own, and leave out the face's states in the gap.", "Layers, chains or molecules can stay where the learned potential left them, with forces under the limit, so the outer atoms' moves are unsure.", "The cut isn't flat, but goes round some atoms.", "The slab is bare and stoichiometric. A learned potential (PET-OMat) chose its cut and starting positions, from which r²SCAN+rVV10 relaxed it, with its middle held. A reconstruction may have been missed.", "The remaining notes are on the crystal's structure and ground state.", "The gap in r²SCAN+rVV10 is typically 20 to 30% too narrow, by our tests."], "caution": "Some of these results are doubtful; see the notes after them.", "structure": {"cell": {"a": 11.848, "b": 15.985, "c": 7.348, "beta": 125.54}, "sites": [["Al", "8f", 0.1809, 0.1712, 0.3979], ["H", "4e", 0, 0.0706, 0.25], ["H", "8f", 0.0716, 0.2987, 0.4485], ["H", "8f", 0.109, 0.1534, 0.0022], ["H", "8f", 0.1149, 0.2505, 0.0426], ["H", "8f", 0.1485, 0.1034, 0.6905], ["H", "8f", 0.1912, 0.3709, 0.1854], ["H", "8f", 0.2045, 0.435, 0.7093], ["H", "8f", 0.2055, 0.4726, 0.5112], ["S", "4e", 0, 0.6021, 0.25], ["Cl", "4e", 0, 0.9315, 0.25], ["O", "4e", 0, 0.1316, 0.25], ["O", "8f", 0.0349, 0.3449, 0.9424], ["O", "8f", 0.1208, 0.4507, 0.8172], ["O", "8f", 0.1426, 0.28, 0.432], ["O", "8f", 0.1573, 0.1971, 0.1182], ["O", "8f", 0.218, 0.1239, 0.6693], ["O", "8f", 0.252, 0.4318, 0.6342]], "relaxed_in": "r²SCAN+rVV10", "starting_structure": "a calculated one from the Materials Project", "slab": {"atoms": 192, "thickness_A": 20.0, "surface_cell": {"a": 9.65, "b": 9.95, "gamma": 117.9}}}, "values": {"surface_energy_J_per_m2": 0.43, "ionisation_energy_eV": 7.98, "electron_affinity_eV": 1.79, "ionisation_energy_hse06_eV": 8.7, "electron_affinity_hse06_eV": 1.35, "gap_at_face_eV": 5.32, "filled_surface_states_above_valence_top_eV": 0.87, "tensile_surface_stress_averaged_over_directions_N_per_m": 0.8, "outer_atoms_move_out_from_slab_middle_A": {"O": -0.8}}, "ground_state": {"method": "r²SCAN+rVV10", "program": "dft", "energy_above_hull_meV_per_atom": 0, "magnetic_order": "none"}, "notes_on_the_results": {"notes": ["Relaxing moves H atoms by up to 1.8 Å, so the values are of a face that has rearranged, and may no longer end as it was cut.", "The gap is wider than any in our tests, so the band edges may be off by more than in those.", "The cut breaks only long contacts and hydrogen bonds, 2.4 H–Cl (2.04 Å), 9.4 H···O (1.61 to 1.99 Å) and 2.4 H···Cl (2.12 Å) per nm², for the two new faces together."]}, "run_times": {"this_property": ["The learned potential PET-OMat, first guess at the structure, which DFT may not use (64 atoms): 15 s on 4 vCPUs (Intel Xeon).", "The learned potential PET-OMat, screening and relaxations of candidate slabs, 5 runs: from 8 s (at most 128 atoms) to 28 min (at most 200 atoms, 8 faces) on 16 vCPUs (AMD EPYC), summing to 62 min.", "r²SCAN+rVV10 relaxation in a fixed cell, 6 runs (cell with vacuum): from 16 s (128 atoms, 6 k-points, 6 steps) to 5.5 min (320 atoms, 4 k-points, 10 steps) on 16 vCPUs, summing to 14 min.", "r²SCAN+rVV10 single point, 12 runs: from 7 s (64 atoms, 28 k-points) to 1.7 min (320 atoms, 4 k-points, cell with vacuum) on 16 vCPUs, summing to 6.7 min.", "r²SCAN+rVV10 single point with band energies, 5 runs: from 7 s (64 atoms, 12 k-points, bands at 1 k-point) to 5.1 min (320 atoms, 4 k-points, bands at 14 k-points, cell with vacuum) on 16 vCPUs (Intel Xeon), summing to 8.7 min.", "HSE06 single point, 4 runs: from 32 s (64 atoms, 12 k-points) to 4.7 min (192 atoms, 2 k-points, cell with vacuum) on 16 vCPUs (Intel Xeon), summing to 8.6 min.", "Together these used 26 vCPU-hours.", "These runs were for 3 cuts of its faces together."]}}